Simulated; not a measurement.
{"formula": "MgHfZr6", "space_group": "P4/mmm", "property": "optical response and colour of a metal", "method": {"name": "r²SCAN", "program": "dft", "known_error": "In our tests on 21 metals, its reflectance near 633 nm missed the measured one by 4 percentage points in the median, but by 19 to 28 in copper, TiN and AuAl₂, and in an earlier test by 38 in VN."}, "notes": ["The spectrum is that of independent particles, without local fields or spin–orbit coupling. The free electrons' damping isn't calculated, but taken as 0.1 eV. The transitions between bands are smeared by 0.1 eV, and their lifetimes, which would smooth peaks and dips, are left out.", "A reflectance is a flat surface's at normal incidence, and the colour is that of its mirror reflection in daylight. They and ε are means over polarisations. The film is free-standing and has that mean ε, and the sunlight is AM1.5G. The sphere is far smaller than the wavelength, and a value for a range is a mean over photon energy.", "The lowest plasmon is taken as the first energy at which ε₁ rises through zero with an ε₂ under 2, or under 5 if that zero is sharp. The strongest peak of energy loss can lie far higher."], "values": {"unscreened_plasma_energy_of_free_electrons_eV": 3.34, "least_unscreened_plasma_energy_over_polarisations_eV": 2.72, "polarisation_of_plasmon_and_onset": "across c", "lowest_plasmon_eV": 7.74, "interband_onset_eV": null, "reflectance_percent": {"450 nm": 54, "550 nm": 61, "633 nm": 65, "650 nm": 65}, "permittivity_at_633_nm": {"ε1": -9.5, "ε2": 25}, "interband_ε2": {"0.5 eV": 84, "0.75 eV": 62, "1 eV": 47, "1.25 eV": 40, "1.5 eV": 33, "2 eV": 23, "3 eV": 14, "5 eV": 7.2}, "plasmonic_quality_−ε1/ε2_at_633_nm": 0.39, "colour_CIELAB": {"L*": 82, "a*": 2, "b*": 7, "C*": 7}, "sunlight_absorbed_by_an_opaque_piece_percent": 36, "daylight_through_a_10_nm_film_percent": 23, "width_of_hyperbolic_range_eV": 0.0, "absorption_of_a_small_sphere_in_water_um2_per_um3": {"400 to 700 nm": 16, "700 to 1350 nm": 4.0}, "mean_interband_ε2_from_800_to_2500_nm": 50}, "structure": {"cell": {"a": 4.508, "c": 9.013}, "sites": [["Mg", "1a", 0, 0, 0], ["Hf", "1b", 0, 0, 0.5], ["Zr", "1c", 0.5, 0.5, 0], ["Zr", "1d", 0.5, 0.5, 0.5], ["Zr", "4i", 0, 0.5, 0.2518]], "relaxed_in": "r²SCAN", "starting_structure": "a calculated one from the Alexandria database"}, "ground_state": {"method": "r²SCAN", "program": "dft", "energy_above_hull_meV_per_atom": 67, "magnetic_order": "none"}, "notes_on_the_results": {"notes": ["The free electrons' plasma energy is 3.34 eV (3.6 across c and 2.7 along c). The plasmon is given for light polarised across c, where the crystal conducts best. With the transitions between bands, the lowest plasmon lies at 7.74 eV, where that polarisation's ε₁ rises through zero and ε₂, with the free electrons' part, is 2.6. With such a loss a zero counts only if its width is under a fifth of its energy, and this one's width is 0.91 eV. By axis, the lowest plasmons are: 7.74 eV across c and none under 8 eV along c.", "For light polarised across c, the ε₂ of the transitions between bands is already over 1 at 0.3 eV, the lowest energy that is looked at, so no onset is given. A clear window, in which it stays under 1 just above the plasmon, is looked for only where the plasmon lies under 5 eV.", "At 633 nm, depending on the polarisation, it reflects 64% across c and 67% along c, a contrast of 3 points.", "The absorption of a small sphere of it in water has no strong, clear peak between 0.5 and 5 eV, but rises to 75 μm² per μm³ by 5 eV. The sphere's plasmon needs ε₁ near −3.5 and a small ε₂.", "From 7.75 eV to 8 eV, the highest that is looked at, ε₁ is negative for one polarisation and positive for another. But to count as hyperbolic it has to be larger in size than ε₂ in both, and no such range is 0.05 eV wide. Within that stretch it comes nearest at 7.99 eV, where ε is 0.46 + 4.3i across c and −0.30 + 4.0i along c."]}, "run_times": {"this_property": ["r²SCAN single point with independent-particle optics (8 atoms, 384 k-points, 192-point k-mesh for the optics, 144 bands, k·p interpolation between the k-points): 36 s on 4 vCPUs (AMD EPYC)."]}}